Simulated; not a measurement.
{"formula": "Fe2Rh4GaAl", "space_group": "P4/mmm", "property": "relaxed structure and formation energy", "method": {"name": "r²SCAN", "program": "dft", "known_error": "On magnetic metals in our tests, it missed measured formation enthalpies by 0.08 eV per atom and volumes by 2% on average. Its competing phases and elements may have used one too. Put on one zero, their energies agreed within 0.13 meV per atom in nine of ten, but about one magnetic run in fifty ended in another state."}, "notes": ["A learned potential took the relaxation's first steps, and DFT finished it. No distortion of lower symmetry was looked for, except any that an order of spins or orbitals brings, so the crystal may be unstable against one.", "The hull is built from a list of measured and predicted phases of these elements, in the same method. Most of those were relaxed by a learned potential and then loosely by DFT, which in a few left the potential's cell as it was.", "In our tests the cohesive energies of 22 transition metals missed by 0.4 eV per atom on average, and a compound carries its elements' errors in proportion.", "The states at the Fermi level are averaged over about 0.1 eV.", "A label such as Fe1 counts that element's sites, in the structure's order.", "Our list of phases has no other structure of this formula, so none was compared.", "r²SCAN puts the magnetic metals Cr, Fe and Co too low in energy beside many of their compounds, so one that has been made can seem unstable, most of all where that element is among its competing phases. In our tests, the formation energies of CoSb, Co₂P, Zr₂Co, HfCo₂, FeGe, FeSi and Cr₃Si lay about 0.1 to 0.2 eV per atom above measured ones, but those of Pt's alloys with Cr or Fe (CrPt₃, FePt, FePt₃ and Fe₃Pt) lay about as far below.", "r²SCAN can give a metal moments that are too large, or that the real one lacks, and can choose the wrong order."], "structure": {"cell": {"a": 4.243, "c": 5.944}, "sites": [["Fe", "1a", 0, 0, 0], ["Fe", "1d", 0.5, 0.5, 0.5], ["Rh", "4i", 0, 0.5, 0.249], ["Ga", "1b", 0, 0, 0.5], ["Al", "1c", 0.5, 0.5, 0]], "relaxed_in": "r²SCAN", "before_relaxation": {"source": "a calculated one from the Open Quantum Materials Database", "space_group": "P4/mmm", "cell": {"a": 4.26, "c": 6.025}, "sites": [["Fe", "1a", 0, 0, 0], ["Fe", "1d", 0.5, 0.5, 0.5], ["Rh", "4i", 0, 0.5, 0.2495], ["Ga", "1b", 0, 0, 0.5], ["Al", "1c", 0.5, 0.5, 0]]}}, "values": {"formation_energy_eV_per_atom": -0.635, "energy_above_hull_meV_per_atom": 0, "cohesive_energy_eV_per_atom": 5.33, "band_gap_eV": 0.0, "states_at_fermi_level_per_eV_per_atom": 0.91, "unenhanced_sommerfeld_coefficient_mJ_per_K2_per_mol_of_atoms": 2.16, "density_g_per_cm3": 9.62, "volume_Å3_per_atom": 13.38, "magnetic_order": "ferromagnetic", "kind_of_order_is_decided_in_this_method": true, "net_moment_μB_per_formula_unit": 8.92, "dimensions_of_bonding": 3, "is_polar": false, "nearest_neighbours_Å": {"Fe–Rh": 2.59, "Rh–Al": 2.59, "Rh–Ga": 2.59}, "neighbours": {"Fe1": "8 Rh at 2.59 Å, 2 Ga at 2.97 Å and 4 Al at 3.00 Å", "Fe2": "8 Rh at 2.59 Å, 2 Al at 2.97 Å and 4 Ga at 3.00 Å", "Rh": "4 Fe at 2.59 Å, 2 Al at 2.59 Å, 2 Ga at 2.59 Å and 6 Rh (1 at 2.96, 1 at 2.98 and 4 at 3.00 Å)", "Ga": "8 Rh at 2.59 Å and 6 Fe (2 at 2.97 and 4 at 3.00 Å)", "Al": "8 Rh at 2.59 Å and 6 Fe (2 at 2.97 and 4 at 3.00 Å)"}, "lowest_mixture_of_other_formulas": [{"formula": "Rh2FeAl", "space_group": "Fm-3m", "share_of_atoms": 0.5, "formation_energy_eV_per_atom": -0.721, "structure_is_from": "the Materials Project"}, {"formula": "Rh2FeGa", "space_group": "Fm-3m", "share_of_atoms": 0.5, "formation_energy_eV_per_atom": -0.548, "structure_is_from": "the Materials Project"}], "energy_above_that_mixture_meV_per_atom": -1}, "notes_on_the_results": {"notes": ["The formation energy is relative to ferromagnetic bcc Fe, fcc Rh, α-Ga and fcc Al."]}, "run_times": {"relaxation_and_ground_state": ["The learned potential PET-OMat, first guess at the structure, which DFT may not use (8 atoms): 11 s on 4 vCPUs (AMD EPYC).", "r²SCAN single point, 10 runs: from 11 s (8 atoms, 96 k-points, spin-polarised) to 50 s (16 atoms, 196 k-points, spin-polarised, light settings) on 4 vCPUs (AMD EPYC), summing to 4.0 min.", "r²SCAN single point, 7 runs (spin-polarised): from 13 s (16 atoms, 200 k-points, light settings) to 24 s (16 atoms, 432 k-points) on 16 vCPUs (AMD EPYC), summing to 2.1 min.", "r²SCAN relaxation, 4 runs (spin-polarised): from 21 s (8 atoms, 392 k-points, 10 steps) to 44 s (16 atoms, 432 k-points, 4 steps) on 16 vCPUs (AMD EPYC), summing to 1.9 min.", "r²SCAN single point (8 atoms, 392 k-points, spin-polarised, light settings): 25 s on 4 vCPUs (AMD EPYC).", "r²SCAN single point with band energies (8 atoms, 768 k-points, bands at 207 k-points, spin-polarised): 21 s on 16 vCPUs (AMD EPYC).", "r²SCAN single point with band energies (8 atoms, 768 k-points, bands at 10 k-points, spin-polarised): 26 s on 4 vCPUs (AMD EPYC).", "Together these used 89 vCPU-minutes."]}}